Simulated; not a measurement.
{"formula": "TeO3", "space_group": "R-3c", "property": "Seebeck coefficient against doping and temperature", "of": {"carriers": "electrons"}, "method": {"name": "Boltzmann equation at a constant relaxation time, on HSE06's bands with spin–orbit coupling, as our own script fitted them to its levels and r²SCAN's", "program": "The DFT code and BoltzTraP2 26.3.1", "known_error": "In our only tests with gaps over 1 eV in r²SCAN, on three oxides and TiCoSb, whose gaps reach 2.2 eV, it fell short of all 14 measured coefficients, typically by a third."}, "notes": ["BoltzTraP2 interpolated the bands from 126 k-points that symmetry leaves distinct, and misses further points near the edges by about 1 meV.", "Each mass is that of one parabolic band with as many electrons and the same conductivity or Seebeck coefficient.", "The values without an axis are for grains of all orientations side by side.", "While one sign of carrier conducts, the coefficient depends on how the relaxation time changes with energy, and not on its length. The second set of values has scattering in proportion to the density of states, which in doped crystals missed measurements by more, nearly always falling short, and sometimes had the wrong sign.", "The highest power factor is sought among the dopings of 10¹⁷ to 10²¹ per cm³ that give the coefficient the carriers' own sign, and leave the Fermi level within 0.5 eV of the gap.", "Doping only moves the Fermi level in the static crystal's bands, which is crude at 10²¹ per cm³. Phonon drag and polarons are left out, and whether the crystal can be so doped or so heated isn't calculated.", "The remaining notes are on the crystal's structure and ground state.", "The gap in r²SCAN is typically 20 to 30% too narrow, by our tests."], "caution": "Some of these results are doubtful; see the notes after them.", "values": {"net_doping_per_cm3": [1e+18, 1e+19, 1e+20, 1e+21], "seebeck_coefficient_microvolt_per_K": {"300 K": [-410, -219, -73, null], "600 K": [-502, -307, -132, null], "900 K": [-558, -361, -177, null]}, "seebeck_coefficient_with_scattering_by_density_of_states_microvolt_per_K": {"300 K": [-358, -173, -44, null], "600 K": [-449, -254, -88, null], "900 K": [-501, -305, -125, null]}, "seebeck_coefficient_by_axis_microvolt_per_K": {"a": {"300 K": [-409, -218, -72, null], "600 K": [-501, -305, -130, null], "900 K": [-556, -359, -175, null]}, "c": {"300 K": [-411, -220, -74, null], "600 K": [-504, -309, -135, null], "900 K": [-562, -365, -181, null]}}, "conductivity_over_relaxation_time_1e18_per_ohm_m_s": {"300 K": [0.053, 0.52, 4.8, null], "600 K": [0.05, 0.49, 4.7, null], "900 K": [0.047, 0.47, 4.5, null]}, "conductivity_over_relaxation_time_by_axis_1e18_per_ohm_m_s": {"a": {"300 K": [0.046, 0.46, 4.2, null], "600 K": [0.044, 0.43, 4.1, null], "900 K": [0.041, 0.41, 3.9, null]}, "c": {"300 K": [0.065, 0.64, 6.1, null], "600 K": [0.062, 0.62, 5.9, null], "900 K": [0.059, 0.59, 5.7, null]}}, "fermi_level_above_the_conduction_band_bottom_eV": {"300 K": [-0.06, 0.01, 0.14, null], "600 K": [-0.17, -0.05, 0.12, null], "900 K": [-0.31, -0.13, 0.09, null]}, "conductivity_mass_in_electron_masses": {"300 K": [0.54, 0.54, 0.58, null], "600 K": [0.57, 0.57, 0.6, null], "900 K": [0.6, 0.6, 0.63, null]}, "seebeck_mass_in_electron_masses": {"300 K": [0.52, 0.52, 0.54, null], "600 K": [0.54, 0.54, 0.55, null], "900 K": [0.55, 0.55, 0.56, null]}, "highest_power_factor_over_relaxation_time_1e10_W_per_m_K2_s": {"300 K": 3.0, "600 K": 8.2, "900 K": 15}, "doping_at_that_power_factor_per_cm3": {"300 K": 3e+19, "600 K": 1e+20, "900 K": 2e+20}, "seebeck_coefficient_at_that_power_factor_microvolt_per_K": {"300 K": -133, "600 K": -135, "900 K": -134}, "gap_of_these_bands_eV": 2.94}, "structure": {"cell": {"a": 4.945, "c": 13.079}, "sites": [["Te", "6b", 0, 0, 0], ["O", "18e", 0.3644, 0, 0.25]], "relaxed_in": "r²SCAN", "starting_structure": "a measured one from the Crystallography Open Database"}, "ground_state": {"method": "r²SCAN", "program": "dft", "energy_above_hull_meV_per_atom": 0, "magnetic_order": "none"}, "notes_on_the_results": {"notes": ["The bands are r²SCAN's, corrected by a fit to HSE06's own levels at 56 k-points. Near the edges the fit misses a point that is left out of it by about 5 meV, on average.", "The bands have a gap of 2.93 eV, against a gap of 1.97 eV in r²SCAN with spin–orbit coupling.", "Within 0.3 eV of their bottom, the conduction bands have minima at Γ (one valley).", "A null Seebeck coefficient at one doping is where the Fermi level would lie over 0.5 eV beyond the gap, which wasn't calculated."]}, "run_times": {"this_property": ["r²SCAN+SOC single point with band energies, 2 runs (8 atoms, 100 k-points): 18 s (bands at 49 k-points) and 18 s (bands at 81 k-points) on 16 vCPUs (Intel Xeon).", "r²SCAN+SOC single point with band energies, 3 runs (8 atoms, 100 k-points): from 11 s (bands at 13 k-points) to 21 s (bands at 18 k-points) on 4 vCPUs, summing to 50 s.", "Gaussian-process model of a hybrid's correction to the bands, 3 runs: 1 to 2 s each on 4 vCPUs (Intel Xeon), summing to 5 s.", "HSE06+SOC single point with band energies, 2 runs (8 atoms, 4×4×4 k-mesh, light settings): 3.5 min (bands at 19 k-points) and 4.3 min (bands at 24 k-points) on 16 vCPUs.", "BoltzTraP2, band interpolation and Boltzmann transport (8 atoms, 8 bands, 126 irreducible k-points): 11 s on 4 vCPUs (Intel Xeon).", "BoltzTraP2, band interpolation and search for valleys (8 atoms, 8 bands, 126 irreducible k-points): 3 s on 4 vCPUs (Intel Xeon).", "Together these used 2.3 vCPU-hours."]}}